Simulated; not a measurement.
{"subject": "2H-WSe₂ with Re on 12.5% of the W sites (2.0×10²¹ cm⁻³)", "series": ["Dopants on 12.5% of the W sites of 2H-WSe₂ (2.0×10²¹ cm⁻³)", "Re on W in 2H-WSe₂"], "host": {"name": "2H-WSe₂", "space_group": "P6_3/mmc", "conventional_vectors_ang": {"a": [3.3, 0.0, 0.0], "b": [-1.65, 2.858, 0.0], "c": [0.0, 0.0, 13.151]}, "about": "Its lattice was relaxed beforehand in our DFT code, with r²SCAN+rVV10. It's the bulk layered crystal, and not a monolayer. Where the cell has several layers, only one holds a dopant.", "conduction_edge_at": "0.54 of the way from Γ to K", "valence_edge_at": "Γ"}, "cell": {"about": "One neutral dopant in a periodic cell with the undoped lattice, so the dopants form an ordered array, all of them substitutional, with no pairs, clusters or compensating defects. It doesn't show whether so much can be dissolved, or how much of it would be active in a real sample. In particular, one neutral dopant can't form a negative DX centre by taking another's electron.", "formula": "W7Se16Re", "nearest_dopants_apart_ang": 6.6, "vectors_ang": [[6.6, 0.0, 0.0], [3.3, 5.716, 0.0], [0.0, 0.0, 13.151]]}, "structure": {"method": "r²SCAN+rVV10 in VASP 6.6.1 (our patched build), on a k-mesh of 4×4×4, shifted off Γ, with our own optimiser. PBEsol first relaxed 6 starts with no symmetry in a cell of 72 atoms: the dopant on its site, with its neighbours moved out or in, with a bond broken in either of two ways, and shaken. r²SCAN+rVV10 then relaxed the lowest few there, each with the symmetry that it nearly had, and the best once more with no symmetry and a bond stretched. The lowest, and up to three others that might be lower at this concentration, were then relaxed in this cell. A form with less symmetry is taken only if it's lower by about 0.03 eV. In r²SCAN+rVV10, a dopant whose valence differs from the replaced atom's began with a moment, and unless one is given lost it, or was lower without it. A hybrid's own relaxation, which wasn't run, might trap a carrier that this leaves free.", "site": "W site, beside 6 Se", "point_group": "mm2", "keeps_the_site's_symmetry": false, "dopant's_move_ang": 0.2, "bonds_ang": ["Se 2.494", "Se 2.494", "Se 2.549", "Se 2.549", "Se 2.549", "Se 2.549"], "the_replaced_atom's_bonds_ang": ["Se 2.533", "Se 2.533", "Se 2.533", "Se 2.533", "Se 2.533", "Se 2.533"], "atoms_near_the_dopant_ang": ["Re 0.000 0.000 0.000", "Se 0.000 1.761 1.766", "Se 0.000 1.761 -1.766", "Se -1.606 -1.136 1.622", "Se -1.606 -1.136 -1.621", "Se 1.606 -1.136 1.622", "Se 1.606 -1.136 -1.621", "W 1.593 2.605 0.000", "W -1.593 2.605 0.000"], "other_forms": [{"energy_over_it_eV": 0.1, "site": "W site, beside 6 Se", "point_group": "-6m2", "keeps_the_site's_symmetry": true, "dopant's_move_ang": 0.0, "bonds_ang": ["Se 2.515", "Se 2.515", "Se 2.515", "Se 2.515", "Se 2.515", "Se 2.515"]}], "notes": ["Another site or form lies close, and the other methods might prefer it."]}, "lattice_strain": {"method": "r²SCAN+rVV10 in VASP 6.6.1 (our patched build): the doped cell's stress, less the undoped cell's and corrected for the plane waves' cutoff and the forces left on its atoms, over the host's stiffness. This is the strain that would free the cell, to first order, averaged over the dopant's orientations. It includes the free carriers' own effect. The bands below are at the undoped lattice, and the gap's further change is the undoped host's under this strain, in r²SCAN+rVV10.", "known_error": "Against measured lattices, for 17 dopants in Si, Ge, diamond, GaAs, GaSb and two oxides, the median error in the strain over the dopants' density was 0.25 Å³, or 9%, with every sign right, which passed our check. In those oxides, Nb's in SrTiO₃ was 1% too large, and Sn's in In₂O₃ 37% too small. It has no layered host. ", "mean_linear_strain_percent": -0.082, "by_axis_percent": {"across c": -0.162, "along c": 0.077}, "linear_strain_over_the_dopants'_density_ang3": -0.41, "gap's_further_change_eV": 0.005}, "bands": {"method": "Each method is a self-consistent run in VASP 6.6.1 (our patched build) on the structure above, with a Gaussian smearing of 0.08 eV and no spin–orbit coupling. Our own script unfolds its orbitals by projecting them on the host's Bloch states. A doped cell's band edge is where most of the weight of the host's edge state has gone, so the dopant's own states may lie in the gap beyond it. Where the dopant splits degenerate states, an edge or valley is the mean of those that fold onto one k-point of the cell. Changes are from the same cell with no dopant, and an edge's own shift is against the mean potential at the cores of the host's atoms beyond the dopant's neighbours. A share on an atom is that of the weight within all the atoms' spheres. Carriers count as free where over half of their orbital (or 35%, if that gives a whole number of them) lies on the host's few states nearest the edge, or nearly all on its nearest dozen, and the edge itself holds some. Two filled orbitals that share one such state evenly count as one. The plane waves reach 330 eV, with the PAW files Re_pv, Se_GW and W_sv. Levels are from the doped cell's valence edge, and their ranges are over the k-points that were run. The dopant's own are the states with over a quarter of their weight on it, within the energies that were looked at. For these levels, an edge that isn't well defined is taken as the undoped cell's, aligned by the potential at the cores, or, in a cell with no free carriers or partly filled band, as its lowest empty level, if that is higher.", "known_error": "Which of a dopant's carriers are bound, and its own levels, weren't checked against measurements, and one dopant in a cell can't be a mixture of charge states. Mo on 6.25% of In₂O₃'s In sites has no free electrons here in HSE06, though measured Mo-doped films have 2 to 5×10²⁰ cm⁻³. In our tests on F in ZnO and Al in Si, a cutoff of 620 eV with finer grids moved the meta-GGAs' change of gap, Fermi level and mass by at most 1%. For Al in 54 atoms of Si, a finer k-mesh moved HSE06's by 3%, 1% and under 1%. The array's shape matters. For 147 dopants in two shapes of cell, scaled to one concentration, r²SCAN's change of gap differed by a median of 0.012 eV (28% of it), and for one in ten by over 0.04 eV, or more than its own size. ", "HSE06, a screened hybrid": {"k_mesh": "3×3×3, through Γ", "spin": "It was started with a moment, and the array's moments are all parallel. An edge's level is the two spins' mean.", "outcome": "The dopant mixes so strongly with the host's conduction band that its electrons are neither clearly free nor clearly bound, so they are given no number, Fermi level or mass.", "moment_bohr_magnetons": {"in_the_dopant's_sphere": 0.35, "in_its_neighbours'": 0.08}, "undoped_gap_eV": 1.496, "conduction_edge": {"note": "It isn't well defined, since the dopant spreads its weight over levels that lie well apart.", "split_in_the_minority_spin_between": [{"shift_eV": -0.552, "weight_percent": 37}, {"shift_eV": 0.018, "weight_percent": 17}, {"shift_eV": 0.312, "weight_percent": 38}]}, "valence_edge": {"shift_eV": -0.121, "weight_kept_percent": 93, "on_the_dopant_percent": 7.6, "minority_spin_over_majority_eV": 0.053}, "next_valleys": [{"band": "conduction", "at": "0.25 of the way from K to H", "from_the_edge_when_undoped_eV": 0.259, "change_eV": null}, {"band": "valence", "at": "K", "from_the_edge_when_undoped_eV": 0.192, "change_eV": -0.104}], "impurity_bands_in_the_gap": [{"spin": "majority", "range_at_its_few_k_points_eV": [0.44, 1.23], "on_the_dopant_percent": 30, "on_its_neighbours_percent": 19, "can_hold_electrons": 1}], "dopant's_own_levels": [{"shell": "d", "lies": "in the conduction band", "spin": "majority", "mean_eV": 2.38, "range_eV": [2.02, 2.91], "filled_percent": 0, "on_the_dopant_percent": 35}, {"shell": "d", "lies": "in the conduction band", "spin": "minority", "mean_eV": 2.52, "range_eV": [2.09, 2.99], "filled_percent": 0, "on_the_dopant_percent": 35}], "energies_looked_at_eV": [-0.9, 3.3], "notes": ["Its k-mesh is too coarse to give a wide band's mean level or filling, and may part one such band into several entries."]}, "r²SCAN, a meta-GGA": {"k_mesh": "6×6×6, shifted off Γ", "spin": "It was started with a moment, and lost it.", "outcome": "The dopant mixes so strongly with the host's conduction band that its electrons are neither clearly free nor clearly bound, so they are given no number, Fermi level or mass.", "undoped_gap_eV": 1.136, "conduction_edge": {"note": "It isn't well defined, since the dopant spreads its weight over levels that lie well apart.", "split_between": [{"shift_eV": -0.69, "weight_percent": 29}, {"shift_eV": -0.041, "weight_percent": 18}, {"shift_eV": 0.228, "weight_percent": 43}]}, "valence_edge": {"shift_eV": -0.113, "weight_kept_percent": 95, "on_the_dopant_percent": 7.4}, "next_valleys": [{"band": "conduction", "at": "0.25 of the way from K to H", "from_the_edge_when_undoped_eV": 0.255, "change_eV": null}, {"band": "valence", "at": "K", "from_the_edge_when_undoped_eV": 0.225, "change_eV": -0.106}], "impurity_bands_in_the_gap": [{"mean_eV": 0.99, "range_eV": [0.56, 1.44], "filled_percent": 50, "on_the_dopant_percent": 35, "on_its_neighbours_percent": 17, "can_hold_electrons": 2}], "dopant's_own_levels": [{"shell": "d", "lies": "in the gap", "mean_eV": 1.05, "range_eV": [0.57, 1.44], "filled_percent": 39, "on_the_dopant_percent": 38}, {"shell": "d", "lies": "in the conduction band", "mean_eV": 1.89, "range_eV": [1.47, 2.54], "filled_percent": 0, "on_the_dopant_percent": 32}], "energies_looked_at_eV": [-1.1, 2.8], "notes": ["It may also have a state with a moment, as another method does. Their energies weren't compared."]}, "TASK, a meta-GGA made for band gaps": {"k_mesh": "6×6×6, shifted off Γ", "spin": "It was started with a moment, and lost it.", "outcome": "The dopant mixes so strongly with the host's conduction band that its electrons are neither clearly free nor clearly bound, so they are given no number, Fermi level or mass.", "undoped_gap_eV": 1.395, "conduction_edge": {"note": "It isn't well defined, since the dopant spreads its weight over levels that lie well apart.", "split_between": [{"shift_eV": -0.817, "weight_percent": 24}, {"shift_eV": -0.078, "weight_percent": 9}, {"shift_eV": 0.17, "weight_percent": 53}]}, "valence_edge": {"shift_eV": -0.113, "weight_kept_percent": 95, "on_the_dopant_percent": 7.3}, "next_valleys": [{"band": "conduction", "at": "0.25 of the way from K to H", "from_the_edge_when_undoped_eV": 0.096, "change_eV": null}, {"band": "valence", "at": "K", "from_the_edge_when_undoped_eV": 0.222, "change_eV": -0.114}], "impurity_bands_in_the_gap": [{"mean_eV": 1.11, "range_eV": [0.68, 1.54], "filled_percent": 50, "on_the_dopant_percent": 36, "on_its_neighbours_percent": 17, "can_hold_electrons": 2}], "dopant's_own_levels": [{"shell": "d", "lies": "in the gap", "mean_eV": 1.17, "range_eV": [0.69, 1.54], "filled_percent": 39, "on_the_dopant_percent": 38}, {"shell": "d", "lies": "in the conduction band", "mean_eV": 2.13, "range_eV": [1.52, 2.77], "filled_percent": 0, "on_the_dopant_percent": 33}], "energies_looked_at_eV": [-1.1, 3.0], "notes": ["It may also have a state with a moment, as another method does. Their energies weren't compared."]}, "LAK, a meta-GGA made for gaps and bonding": {"k_mesh": "6×6×6, shifted off Γ", "spin": "It was started with a moment, and the array's moments are all parallel. An edge's level is the two spins' mean.", "outcome": "The dopant mixes so strongly with the host's conduction band that its electrons are neither clearly free nor clearly bound, so they are given no number, Fermi level or mass.", "moment_bohr_magnetons": {"cell": 0.91, "in_the_dopant's_sphere": 0.49, "in_its_neighbours'": 0.06}, "undoped_gap_eV": 1.201, "conduction_edge": {"note": "It isn't well defined, since the dopant spreads its weight over levels that lie well apart.", "split_in_the_minority_spin_between": [{"shift_eV": -0.389, "weight_percent": 44}, {"shift_eV": 0.029, "weight_percent": 16}, {"shift_eV": 0.33, "weight_percent": 33}]}, "valence_edge": {"shift_eV": -0.114, "weight_kept_percent": 93, "on_the_dopant_percent": 8.0, "minority_spin_over_majority_eV": 0.074}, "gap_between_the_cell's_filled_and_empty_bands_at_the_k_points_run_eV": -0.102, "next_valleys": [{"band": "conduction", "at": "0.25 of the way from K to H", "from_the_edge_when_undoped_eV": 0.263, "change_eV": null}, {"band": "valence", "at": "K", "from_the_edge_when_undoped_eV": 0.223, "change_eV": -0.115}], "impurity_bands_in_the_gap": [{"spin": "majority", "mean_eV": 0.71, "range_eV": [0.35, 1.03], "filled_percent": 95, "on_the_dopant_percent": 31, "on_its_neighbours_percent": 18, "can_hold_electrons": 1}], "dopant's_own_levels": [{"shell": "d", "lies": "in the conduction band", "spin": "minority", "mean_eV": 1.87, "range_eV": [0.95, 2.77], "filled_percent": 2, "on_the_dopant_percent": 35}, {"shell": "d", "lies": "in the conduction band", "spin": "majority", "mean_eV": 1.96, "range_eV": [1.37, 2.66], "filled_percent": 0, "on_the_dopant_percent": 32}], "energies_looked_at_eV": [-1.1, 2.9], "notes": ["The cell's own gap is negative, as its filled and empty bands overlap."]}}, "run_times": ["PBEsol relaxation of a doped cell in VASP, 6 runs (72 atoms): 837 to 1,358 s each on 16 vCPUs (AMD EPYC).", "r²SCAN+rVV10 relaxation of a doped cell in VASP, 5 runs (72 atoms): 1,118 to 10,757 s each on 32 vCPUs (AMD EPYC).", "r²SCAN+rVV10 relaxation of a doped cell in VASP, 3 runs (24 atoms): 352 to 861 s each on 16 vCPUs (AMD EPYC, Intel Xeon).", "r²SCAN bands of the doped cell in VASP (24 atoms): 302 s on 16 vCPUs (AMD EPYC).", "r²SCAN+rVV10 stress of the doped cell in VASP (24 atoms): 3,382 s on 16 vCPUs (AMD EPYC).", "r²SCAN+rVV10 stress of the undoped cell in VASP (24 atoms): 367 s on 16 vCPUs (Intel Xeon).", "r²SCAN bands of the doped cell in VASP (24 atoms): 555 s on 32 vCPUs (AMD EPYC).", "r²SCAN bands of the undoped cell in VASP (24 atoms): 156 s on 32 vCPUs (AMD EPYC).", "r²SCAN bands of the undoped cell with carriers in a uniform background in VASP (24 atoms): 168 s on 32 vCPUs (Intel Xeon).", "TASK bands of the doped cell in VASP (24 atoms): 467 s on 32 vCPUs (AMD EPYC).", "TASK bands of the undoped cell in VASP (24 atoms): 168 s on 32 vCPUs (AMD EPYC).", "TASK bands of the undoped cell with carriers in a uniform background in VASP (24 atoms): 108 s on 32 vCPUs (AMD EPYC).", "LAK bands of the doped cell in VASP (24 atoms): 626 s on 32 vCPUs (AMD EPYC).", "LAK bands of the undoped cell in VASP (24 atoms): 175 s on 32 vCPUs (AMD EPYC).", "HSE06 bands of the doped cell in VASP (24 atoms): 5,360 s on 32 vCPUs (AMD EPYC).", "HSE06 bands of the undoped cell in VASP (24 atoms): 1,827 s on 32 vCPUs (Intel Xeon)."]}